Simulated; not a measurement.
{"property": "binding of a point defect to a dislocation", "host": "GaN", "host_structure": "wurtzite", "dislocation": "threading edge (a-type) dislocation", "burgers_vector": "1/3⟨11-20⟩, 3.18 Å long", "line": "[0001]", "glide_plane": "{1-100}", "form": "5/7 ring (rings as seen along the line)", "defect": "interstitial H", "series": ["Interstitials at the threading edge (a-type) dislocation (5/7 ring) in GaN, by defect", "Interstitial H at the dislocations of GaN, by dislocation"], "definition": "The defect's energy in the perfect crystal less that at its best place found at the core, each over the same cell without it, so that a positive value means attraction. The defect is defined by the atoms added and removed, and may take any shape. The main value has the Fermi level 51% of the way up each method's own gap, which is about as near to the middle as the clean cores stay neutral in HSE06, and on each side the charge that HSE06 makes stable there, among those found. The cores' own bands keep their filling.", "cell": "A periodic cell of 680 atoms, 10.4 Å long along the line, has two straight dislocations of opposite sign. Each lies 17 Å from the nearest other, and the cell was strained to cancel its mean stress, except along the line. One dislocation takes the defect.", "method": "Plane-wave PAW DFT in our DFT code, at 0 K, with no vibrations or spin–orbit coupling. Every run has a cutoff of 330 eV (the middle of its fade, and below the program's default for many elements) and Gaussian smearing of 0.01 eV. r²SCAN relaxed the structures, at its own lattice. The values in HSE06 and a dielectric-dependent r²SCAN hybrid (18.4% exact exchange, which is 1/ε∞ in r²SCAN) are single points on those. Each supercell's energy follows our DFT code's search for lower electronic states, magnetic ones included. The reference is a perfect supercell of 672 atoms with the same length along the line. Forces are under 0.02 eV/Å, at the k-point (¼, ¼, ¼). Charged cells have Kumagai and Oba's correction, with r²SCAN's static permittivity (a mean of 9.9), and the two cells are aligned by the potential at the atoms farthest from the cores. A charge counts only where our own test finds its carriers bound to the defect, and not spread through the cell or along a core. A carrier that only a hybrid's own relaxation would trap is missed.", "search": "At the core the learned potential PET-MAD made 96 relaxations, from unlike hollows and other places and from random leaps. At each charge of the main search another learned potential relaxed 76 starts. DFT relaxed 9 structures: the lowest of those, and at other charges its own lowest and some with a bond opened. The perfect crystal was searched likewise, with 11 in DFT.", "known_errors": "This kind of calculation missed its small check against measurements. In Si, r²SCAN binds neutral O 44% and neutral B 90% more strongly than measured, and neutral Au 53% more weakly, though measurements average over sites. A weaker check of sites, mostly against images of nitride alloys, passed with 9 of 10: in eight cases in GaN, AlN and diamond (four from one experiment) r²SCAN puts the solute on the observed side of the core, as its size alone would, and in GaN it picks the dislocation that gathers more Al, but not the one that gathers more Mg. Binding energies in other hosts, and the charge levels, are unchecked. In 15 repeats, a cell with 1.8 times the atoms changed r²SCAN's binding by 0.025 eV (3%) on average, and by up to 0.08 eV (20%) for a charged dopant in GaAs. In 5, a longer line changed it by 0.016 eV (1%) on average. In 29 random cases, two searches from different seeds, one twice as wide and neither with exchanges of atoms, gave main values within 0.05 eV in 25. For a vacancy and an interstitial in SiC they differed by 0.6 and 0.7 eV (19 and 66%). In 6 cases the energy at some charge differed by over 0.1 eV, so the other charges and the levels are less sure. On 67 bindings in 14 semiconductors, r²SCAN in VASP differed by 0.024 eV (2%) on average, and at most by 0.18 eV (43%), for Cu in InP. That leaves out five in which VASP ended in another spin state, and those in which it gave no value. In 58 tests of r²SCAN, PBEsol and RPBE on small cells, these settings gave forces within 0.5% of those at 600 eV with the default cores.", "charge": {"at_the_core": 0, "in_the_perfect_crystal": 1}, "binding_energy_eV": {"r²SCAN": 2.68, "HSE06": 2.45, "dielectric-dependent r²SCAN hybrid": 2.71}, "agreement": "All find attraction. They span 0.26 eV, or 10% of their mean size.", "by_charge": {"+3": {"r²SCAN at the core": "changes the other dislocation's bonds, probably by passing carriers to it", "r²SCAN in the perfect crystal": "leaves holes in a band"}, "+1": {"r²SCAN at the core": "1 N at 1.05 Å, 0.0 μB", "r²SCAN in the perfect crystal": "1 N at 1.01 Å, 0.0 μB", "binding_eV": {"r²SCAN": 2.45, "HSE06": 2.41}}, "0": {"r²SCAN at the core": "1 N at 1.05 Å, 1.0 μB", "r²SCAN in the perfect crystal": "3 Ga + 6 N at 2.01–2.40 Å, 1.0 μB, and metastable, as freeing carriers to a band gains 0.58 eV"}, "−1": {"r²SCAN at the core": "1 N at 1.06 Å, 0.0 μB", "r²SCAN in the perfect crystal": "3 Ga at 1.82 Å, 0.0 μB", "binding_eV": {"r²SCAN": 4.34, "HSE06": 4.36}}, "−3": {"r²SCAN at the core": "leaves electrons in a band", "r²SCAN in the perfect crystal": "not calculated"}}, "charge_levels": {"about": "Transitions between the charges that count, in eV above the perfect crystal's valence edge, so with no shallow, hydrogen-like ones. HSE06 has only the charges that r²SCAN makes stable in or near its gap, at the core or in the crystal. The core's are given only within the window in which the clean core stays neutral, as judged by the clean array's bands and by opening a bond to trap two carriers, with like trials of one.", "r²SCAN": {"crystal's_gap": 2.37, "in_the_perfect_crystal": {"+1/−1": 2.22}, "window": [1.14, 1.99], "at_the_core": {"0/−1": 1.58}, "binding_eV_with_the_Fermi_level_at_the_window's_ends": [2.61, 3.88]}, "HSE06": {"crystal's_gap": 3.21, "in_the_perfect_crystal": {"+1/−1": 2.83}, "window": [1.6, 2.8], "at_the_core": {"0/−1": 2.11}, "binding_eV_with_the_Fermi_level_at_the_window's_ends": [2.41, 4.3]}}, "by_place": {"about": "r²SCAN's binding at each unlike place that it relaxed, with the charge +1 there and in the perfect crystal.", "columns": ["x from the core's middle (Å)", "y", "the clean site's volume (% over the crystal's)", "nearest atoms", "binding (eV)"], "rows": [[0.3, 0.1, -0.2, "1 N at 1.05 Å", 2.45], [0.1, 0.6, 2.8, "2 Ga at 1.63 Å", 1.72], [-0.2, 3.1, 11.8, "1 N at 1.02 Å", 1.22]]}, "structures_in_r²SCAN": {"about": "Of the main states. Atoms are given in Å from the guest, with z along the line, and at the core y normal to {1-100}. The crystal's nearest neighbours are 1.95 Å apart. An interstitial's clean site is the six nearest atoms of the clean cell. A Löwdin charge depends on its basis, and suits only a comparison of the two places.", "clean_core": {"period_ang": 5.18, "in_5.18_ang_of_line": {"rings_of_3_4_5_or_7_atoms": {"4": 1, "5": 2, "7": 2}, "atoms_without_their_four_usual_neighbours": {"Ga bonded to 1 Ga and 3 N": 2, "N bonded to 3 Ga and 1 N": 2}}, "shortest_and_longest_bonds_ang": {"Ga–N": [1.87, 2.1], "Ga–Ga": [2.23, 2.23], "N–N": [1.57, 1.57]}, "least_and_greatest_bond_angle_deg": [81, 135]}, "at_the_core": {"ang_from_the_core's_middle": 0.4, "side": "level with its middle", "clean_site's_Voronoi_volume_percent_over_the_crystal's": -0.2, "electron's_potential_energy_at_the_clean_site_over_the_far_atoms'_eV": -0.19, "nearest_atoms": "1 N at 1.05 Å", "host_atoms_that_moved_over_0.3_bonds": 0, "Lowdin_charge_e": 0.31, "moment_added_to_the_cell_muB": 1.0, "guest's_Hirshfeld_moment_muB": 0.01, "atoms": ["H 0.00 0.00 0.00", "N 1.01 -0.20 -0.20", "N -1.62 -0.25 -0.24", "Ga 0.90 -0.19 -2.13", "Ga 1.15 -1.98 0.47", "Ga 2.16 1.11 0.47", "Ga -1.56 -0.22 -2.09", "Ga -1.75 -1.97 0.45", "Ga -2.72 1.06 0.44", "N -0.29 -3.00 -0.24", "Ga 0.82 -0.09 2.91", "Ga -1.42 -0.11 2.89", "N 1.16 -1.93 2.37", "N 1.58 2.90 -0.16", "N 2.18 1.13 2.40"]}, "in_the_perfect_crystal": {"nearest_atoms": "1 N at 1.01 Å", "host_atoms_that_moved_over_0.3_bonds": 1, "Lowdin_charge_e": 0.24, "moment_added_to_the_cell_muB": 0.0, "charge_correction_eV": 0.06, "atoms": ["H 0.00 0.00 0.00", "N 0.00 -0.01 1.01", "Ga 0.00 -0.01 -1.92", "Ga -1.65 0.95 1.45", "Ga 1.65 0.94 1.45", "Ga 0.00 -1.91 1.45", "N -1.62 0.93 -1.90", "N 1.63 0.93 -1.90", "N 0.00 -1.89 -1.90", "N -1.59 2.74 0.74", "N 1.60 2.74 0.74", "N -3.18 0.00 0.74", "N 3.18 0.00 0.74", "N -1.58 -2.76 0.74", "N 1.59 -2.76 0.74", "Ga -1.59 2.76 -1.21", "Ga 1.60 2.76 -1.21", "Ga -3.19 -0.01 -1.21", "Ga 3.20 -0.01 -1.21", "Ga -1.60 -2.77 -1.21", "Ga 1.61 -2.77 -1.21"]}}, "run_times": ["r²SCAN relaxation of the host alone in the dipole's cell, with a search for lower electronic states, in our DFT code (680 atoms): 716 s on 32 vCPUs (AMD EPYC).", "a search of a defect's sites and shapes, with the learned potential PET-MAD, 2 runs (672 to 680 atoms): 512 to 634 s each on 16 vCPUs (AMD EPYC).", "r²SCAN relaxation of the defect in the dipole's cell, with a search for lower electronic states, in our DFT code, 9 runs (681 atoms): 1,242 to 2,950 s each on 32 vCPUs (AMD EPYC).", "relaxations with a learned potential, and not DFT, 10 runs (673 to 681 atoms): 8 to 41 s each on one shared H100.", "HSE06 single point of the defect in the dipole's cell, with a search for lower electronic states, in our DFT code, 2 runs (681 atoms): 86 to 97 s each on one H100.", "HSE06 single point of the host alone in the dipole's cell, with a search for lower electronic states, in our DFT code (680 atoms): 82 s on one H200.", "HSE06 single point of the defect in the dipole's cell, with a search for lower electronic states, in our DFT code (681 atoms): 88 s on one H200.", "r²SCAN relaxation of carriers that the clean core traps, in the dipole's cell, with a search for lower electronic states, in our DFT code, 8 runs (680 atoms): 849 to 7,930 s each on 32 vCPUs (AMD EPYC, Intel Xeon).", "HSE06 single point of carriers that the clean core traps, in the dipole's cell, with a search for lower electronic states, in our DFT code (680 atoms): 81 s on one H200.", "HSE06 single point of carriers that the clean core traps, in the dipole's cell, with a search for lower electronic states, in our DFT code, which lacked memory, which ended unfinished, 2 runs: 1,115 to 1,373 s each on 60 vCPUs (Intel Xeon).", "HSE06 single point of carriers that the clean core traps, in the dipole's cell, with a search for lower electronic states, in our DFT code (680 atoms): 106 s on one H100.", "HSE06 single point of carriers that the clean core traps, in the dipole's cell, with a search for lower electronic states, in our DFT code (680 atoms): 3,462 s on 32 vCPUs (Intel Xeon).", "dielectric-dependent r²SCAN hybrid single point of the defect in the dipole's cell, with a search for lower electronic states, in our DFT code (681 atoms): 226 s on one H100.", "dielectric-dependent r²SCAN hybrid single point of the host alone in the dipole's cell, with a search for lower electronic states, in our DFT code (680 atoms): 101 s on one H200.", "r²SCAN relaxation of the host alone in the perfect supercell, with a search for lower electronic states, in our DFT code (672 atoms): 531 s on 32 vCPUs (AMD EPYC).", "r²SCAN relaxation of the defect in the perfect supercell, with a search for lower electronic states, in our DFT code, 11 runs (673 atoms): 740 to 2,528 s each on 32 vCPUs (AMD EPYC).", "HSE06 single point of the defect in the perfect supercell, with a search for lower electronic states, in our DFT code, 2 runs (673 atoms): 87 to 92 s each on one H100.", "HSE06 single point of the host alone in the perfect supercell, with a search for lower electronic states, in our DFT code (672 atoms): 81 s on one H100.", "dielectric-dependent r²SCAN hybrid single point of the defect in the perfect supercell, with a search for lower electronic states, in our DFT code (673 atoms): 100 s on one H200.", "dielectric-dependent r²SCAN hybrid single point of the host alone in the perfect supercell, with a search for lower electronic states, in our DFT code (672 atoms): 99 s on one H200."]}